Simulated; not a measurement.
{"formula": "Ra2SmReO6", "space_group": "Fm-3m", "property": "magnetic ground state among collinear orders", "method": {"name": "r²SCAN", "program": "our DFT code", "known_error": "On oxides and halides that come out as metals without a U in our tests, it told rightly whether a magnet has a net moment or is an antiferromagnet in 25 of 44, and gave moments to 32 of 38 that have no magnetic order."}, "notes": ["The moments are spins alone, and a site's is that within a sphere whose radius is about 0.4 of its atom's shortest bond. That holds only a third to three quarters of a 4d or 5d ion's spin.", "The values with spin–orbit coupling rest on a further run, with no atom moved and the spins started along c. All the others leave it out. That run, and the one without it on the same k-points, are VASP's in r²SCAN, since our DFT code can't add it with our PAW files that hold 4f electrons in the core. VASP's hold them there too.", "Nearly all the compounds of Ra from which the hull is built are copies of like elements' compounds, so a missing competing phase is likelier than usual.", "Sm is calculated as trivalent, with its 4f electrons held in the core, so their moment and levels are left out. Its PAW file is pslibrary's, regenerated with an added f projector that was set by agreement with VASP.", "Without a U, r²SCAN can turn an insulating oxide or halide with moments into a metal.", "The ground state's values with spin–orbit coupling are our DFT code's without it, plus the changes that VASP finds in r²SCAN, since our DFT code can't add it with our PAW files that hold 4f electrons in the core.", "The magnetic orders were compared without spin–orbit coupling, which is strong on Re, and can change which is lowest.", "r²SCAN can give a metal moments that are too large, or that the real one lacks, and can choose the wrong order."], "caution": "Some of these results are doubtful; see the notes after them.", "values": {"magnetic_order_without_4f_moments": "antiferromagnetic", "kind_of_order_is_decided_in_this_method": true, "net_moment_without_4f_moments_μB_per_formula_unit": 0.0, "site_moments_without_4f_moments_μB": {"Re": [0.86, -0.86]}, "with_spin_orbit": {"sizes_of_spin_moments_without_4f_moments_μB": {"Re": 0.85}}, "without_it_on_the_same_k_points": {"sizes_of_spin_moments_without_4f_moments_μB": {"Re": 0.87}}, "list_of_orders": [{"order": "the ground state's order (spins opposed in half of the Re–Re pairs at 6.05 Å)", "energy_meV_per_magnetic_atom": -13.7}, {"order": "parallel spins", "energy_meV_per_magnetic_atom": 0}, {"order": "spins opposed in 2/3 of the Re–Re pairs at 6.05 Å", "energy_meV_per_magnetic_atom": 17.5}, {"order": "no moments", "energy_meV_per_magnetic_atom": 298}]}, "structure": {"cell": {"a": 8.559}, "sites": [["Ra", "8c", 0.25, 0.25, 0.25], ["Sm", "4a", 0, 0, 0], ["Re", "4b", 0.5, 0.5, 0.5], ["O", "24e", 0.2696, 0, 0]], "relaxed_in": "r²SCAN", "starting_structure": "a calculated one, made by putting other elements into a structure from the Materials Project or the Crystallography Open Database, with its cell estimated from like compounds, by learned potentials and a fit to DFT's volumes"}, "ground_state": {"method": "r²SCAN", "program": "our DFT code", "energy_above_hull_meV_per_atom": 0}, "notes_on_the_results": {"notes": ["By their coarse meshes of k-points, the list's energies can be several meV off.", "The crystal's relaxation began in space group C2/m with 10 atoms in the primitive cell, and ended within 0.03 Å of the higher symmetry of space group Fm-3m.", "Spins are opposed in half of the Re–Re pairs at 6.05 Å and in all at 8.55 Å. The spins form alternating (1 −1 1) layers, 4.9 Å apart. With its spins parallel, the net moment is 2.00 μB per formula unit, which counts the spin outside the spheres too.", "This is the lowest state found from six collinear starts. The list's distances and energies, per Re, are from rougher runs with fewer k-points, on the structure relaxed from parallel spins. With the two compared states relaxed and with the full k-points, this state lies 17.6 meV per Re below parallel spins.", "Spin–orbit coupling takes the ground state's density of states at the Fermi level from 0.43 to 0.34 per eV per atom."]}}